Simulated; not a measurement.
{"formula": "La2Fe2O3S2", "space_group": "I4/mmm", "property": "dielectric response", "method": {"name": "r²SCAN finite displacements for the vibrations and the Born charges, by forces and Berry phases, and HSE06 perturbation theory for the electronic permittivity, at 0 K, in its magnetic order and averaged over that order's domains", "program": "dft", "known_error": "In our tests of this method on magnetic insulators in which HSE06 gave a value, most of them with a U, the electronic permittivity was typically 5% from the measured one (12 crystals, whose mean errors reached 10%), and the static one typically 7% (15, many measured at room temperature, whose mean errors reached 21%)."}, "notes": ["Perturbation theory here doesn't take r²SCAN with spin, so the electronic permittivity is HSE06's, on the same structure.", "The indices and the reflectance, at normal incidence, hold well below the gap and above the vibrations, and the polarisability is by Clausius and Mossotti's relation. A single permittivity is a mean over directions, and the single index and the reflectance follow from the mean electronic permittivity. The principal indices are listed lowest first, and the birefringence is their spread.", "Tensors have x along a and y in the plane of a and b, and a Born tensor is that of the atom at its site's listed position, with a row for each direction of the field. An element's sites are numbered in the structure's order.", "The listed frequencies are harmonic, at Γ and transverse, with each degenerate set given once. Stability away from Γ wasn't calculated.", "The remaining notes are on the crystal's structure and ground state.", "r²SCAN can choose the wrong magnetic order, or give one to a crystal that really has none.", "r²SCAN puts the magnetic metals Cr, Fe and Co too low in energy beside many of their compounds, so this crystal's energy above the hull may be too high."], "caution": "Some of these results are doubtful; see the notes after them.", "structure": {"cell": {"a": 4.027, "c": 18.016}, "sites": [["La", "4e", 0, 0, 0.1809], ["Fe", "4c", 0, 0.5, 0], ["O", "2a", 0, 0, 0], ["O", "4d", 0, 0.5, 0.25], ["S", "4e", 0, 0, 0.408]], "relaxed_in": "r²SCAN", "starting_structure": "a calculated one from the Open Quantum Materials Database"}, "values": {"static_permittivity": 25.0, "electronic_permittivity": 5.56, "ionic_permittivity": 19.4, "refractive_index": 2.36, "principal_refractive_indices": [2.269, 2.401, 2.401], "birefringence": 0.132, "reflectance_below_the_gap": 0.163, "electronic_polarisability_Å3_per_formula_unit": 21.0, "static_permittivity_tensor": [[25.4, 0, 0], [0, 25.4, 0], [0, 0, 24.1]], "electronic_permittivity_tensor": [[5.76, 0, 0], [0, 5.76, 0], [0, 0, 5.15]], "born_charges_e": [{"site": "La", "mean": 4.53, "tensor": [[4.49, 0, 0], [0, 4.49, 0], [0, 0, 4.61]]}, {"site": "Fe", "mean": 2.21, "tensor": [[3.07, 0, 0], [0, 2.48, 0], [0, 0, 1.08]]}, {"site": "O1", "mean": -2.87, "tensor": [[-3.66, 0, 0], [0, -3.66, 0], [0, 0, -1.27]]}, {"site": "O2", "mean": -3.11, "tensor": [[-3.06, 0, 0], [0, -3.06, 0], [0, 0, -3.21]]}, {"site": "S", "mean": -2.2, "tensor": [[-2.37, 0, 0], [0, -2.37, 0], [0, 0, -1.84]]}], "infrared_active_frequencies_cm-1": [67, 74, 143, 196, 207, 252, 309, 461, 474], "permittivity_that_each_adds": [0.36, 4.07, 7.06, 2.05, 1.66, 0.04, 2.86, 0.75, 0.55], "other_optical_frequencies_cm-1": [86, 118, 176, 195, 285, 308, 445], "highest_polar_longitudinal_frequency_cm-1": 561}, "ground_state": {"method": "r²SCAN", "program": "dft", "energy_above_hull_meV_per_atom": 30, "magnetic_order": "antiferromagnetic"}, "notes_on_the_results": {"notes": ["Of the 19.4 that the ions add to the mean permittivity, 7.06 comes from the vibration at 143 cm⁻¹ (kinetic energy 66% Fe and 25% S), 4.07 from that at 74 cm⁻¹ (36% La, 28% Fe, 23% O and 13% S) and 2.86 from that at 309 cm⁻¹ (91% O). The lowest vibration that adds 0.1 or more is at 67 cm⁻¹ (53% Fe and 33% La), and adds 0.36. The polar vibrations' mean frequency, weighted by what each adds and taken over inverse squares, is 123 cm⁻¹.", "The lowest optical vibration's kinetic energy is 53% Fe and 33% La, and the highest one's 88% O.", "Where the gap without exact exchange is narrow or closed, as it is here, HSE06's electronic permittivity can be far off.", "Whether it has a gap depends on its magnetic state, since it is a metal in at least one other that was tried.", "The structure's symmetry forbids piezoelectricity.", "For comparison, the crystal was relaxed again and calculated wholly in PBEsol, with a U of 3.5 eV on Fe. Its volume there is 2.2% smaller. That gives a mean electronic permittivity of 6.73 and a static one of 26.4, with the lowest vibration at 66 cm⁻¹. That relaxation, and any run in PBEsol with phonons or Berry phases, count in this record's times, but not in its values.", "The remaining notes are on the crystal's structure and ground state.", "Without a U, the gap in r²SCAN of a compound with moments on an open d shell can be several times too narrow."]}, "run_times": {"this_property": ["r²SCAN finite-difference Γ-point phonons with their ground state (36 atoms, 75 k-points, spin-polarised): 2.1 h on 16 vCPUs (AMD EPYC).", "r²SCAN single point with Berry-phase polarisation, 35 runs (36 atoms, 100 k-points, spin-polarised): 6.2 to 22 min each on 16 vCPUs (AMD EPYC), summing to 6.8 h.", "HSE06 single point (36 atoms, 18 k-points, spin-polarised): 1.8 min on 16 vCPUs (AMD EPYC).", "HSE06 DFPT permittivity and Born charges with their ground state (36 atoms, 18 k-points, spin-polarised): 55 min on 32 vCPUs (AMD EPYC).", "PBEsol+U single point, 2 runs (36 atoms, 18 k-points, spin-polarised): 22 to 30 s each on 4 vCPUs (AMD EPYC).", "PBEsol+U single point (36 atoms, 75 k-points, spin-polarised): 29 s on 16 vCPUs (AMD EPYC).", "PBEsol+U search for the lowest filling of the orbitals (36 atoms, 9 k-points, spin-polarised, light settings): 2.4 min on 4 vCPUs (AMD EPYC).", "PBEsol+U relaxation (36 atoms, 18 k-points, spin-polarised, 6 steps): 28 s on 16 vCPUs (AMD EPYC).", "PBEsol+U single point with band energies, 3 runs (36 atoms, 75 k-points, spin-polarised): from 33 s (bands at 10 k-points) to 71 s (bands at 60 k-points) on 16 vCPUs (AMD EPYC), summing to 2.6 min.", "PBEsol+U DFPT Γ-point phonons, permittivity and Born charges with their ground state (36 atoms, 32 k-points, 128-point k-mesh for the field's response in a reduced basis, spin-polarised): 84 min on 32 vCPUs (AMD EPYC).", "Together these used 218 vCPU-hours."]}}